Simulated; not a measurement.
{"formula": "Ca2NpIr3", "space_group": "R-3m", "property": "electric field gradients and quadrupole couplings", "method": {"name": "r²SCAN", "program": "dft", "known_error": "These runs use the DFT code's usual PAW data, as the ground state did."}, "notes": ["The gradients are for atoms at rest. Vzz is the tensor's principal value of largest size. A coupling is the size of eQVzz/h, for the isotope's tabulated quadrupole moment Q (Stone, IAEA, INDC(NDS)-0833, 2021).", "Spin–orbit coupling is left out, which can move the gradients at and beside Np and Ir. In our tests it moved some heavy elements' by next to nothing, and Bi's in Bi₂Se₃ by over half.", "The gradients are those of the magnetic state, whose order, uneven filling of the orbitals or slight distortion can give a site a gradient or an asymmetry that the structure's symmetry forbids. Where it makes a site's atoms differ, the largest is given. An NQR line leaves out the hyperfine field of that order, which would split it.", "The remaining notes are on the crystal's structure and ground state.", "A partly filled 5f shell has several states in r²SCAN, and a calculation can end in one that is up to 0.1 eV per atom above the lowest, with another gap and another ranking of the magnetic orders. In our tests, r²SCAN's volumes for metals with moments on uranium, plutonium or americium ran from 6% too small to 15% too large.", "The ground state's moments on neptunium are the spins alone, without the orbital moments that spin–orbit coupling brings. The real moments on neptunium, and their order, may be quite different, and in many such metals they vanish.", "DFT can miss strong correlation in the 5f bands of neptunium, so the real states at the Fermi level may be quite different.", "r²SCAN can give a metal moments that are too large, or that the real one lacks, and can choose the wrong order."], "caution": "Some of these results are doubtful; see the notes after them.", "structure": {"cell": {"a": 5.761, "c": 12.374}, "sites": [["Ca", "6c", 0, 0, 0.3782], ["Np", "3a", 0, 0, 0], ["Ir", "9d", 0.5, 0, 0.5]], "relaxed_in": "r²SCAN", "starting_structure": "a guess, made by putting other elements into another crystal's structure, and relaxing or resizing it with learned potentials"}, "values": {"sites": {"Ca": {"Vzz_1e21_V_per_m2": 0.11, "asymmetry": 0.0, "isotope": "43Ca", "quadrupole_coupling_size_MHz": 0.106, "highest_NQR_line_MHz": 0.023}, "Np": {"Vzz_1e21_V_per_m2": null}, "Ir": {"Vzz_1e21_V_per_m2": 52.2, "asymmetry": 0.01, "Vzz_axis": "towards a neighbouring Np", "isotope": "191Ir", "quadrupole_coupling_size_MHz": 1030, "highest_NQR_line_MHz": 515}}}, "ground_state": {"method": "r²SCAN", "program": "dft", "energy_above_hull_meV_per_atom": 0, "magnetic_order": "ferromagnetic"}, "notes_on_the_results": {"notes": ["In 10²¹ V/m², Vzz comes out as −0.94 (asymmetry 0.00) at Np. That isn't given as a value, since the f shell may be partly filled, and this calculation can't be relied on for which of its orbitals are filled.", "Among the atoms of Ir, Vzz lies along 3 different directions.", "By Löwdin's projections in the DFT code, Ir's d orbitals hold 7.96 electrons, and dxy + dx²−y² − (dxz + dyz)/2 − dz² is +0.21, with z along the axis of Vzz. These counts move charge from anions to cations, so they compare only between sites with like neighbours, and to about 0.03 electron. A positive imbalance makes Vzz more positive, but uneven p orbitals, which aren't counted, often outweigh it.", "The gradient at Ir is less sure than the known error says.", "At Ca, a coarser mesh of k-points may change the gradient by up to a quarter, or by 0.04 × 10²¹ V/m² where it is small."]}, "run_times": {"this_property": ["r²SCAN single point with electric field gradients (6 atoms, 3,872 k-points, spin-polarised): 10 min on 4 vCPUs (Intel Xeon).", "r²SCAN single point with electric field gradients on a coarser k-mesh as a check (6 atoms, 12×12×12 k-mesh, spin-polarised): 78 s on 4 vCPUs (Intel Xeon).", "r²SCAN single point (6 atoms, 784 k-points, spin-polarised): 40 s on 4 vCPUs (Intel Xeon).", "Together these used 49 vCPU-minutes."]}}